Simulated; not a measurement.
{"formula": "La6SnO12", "space_group": "P-1", "property": "surface energy and work function", "of": {"face": "(1 1 1)", "termination": "3 O, with O at 0.26 Å beneath it as cut"}, "method": {"name": "r²SCAN on a slab", "program": "dft", "known_error": "In our r²SCAN tests on four faces of Fe and Ni, work functions were 0.25 to 1.0 eV too low, and Fe's mean surface energy matched measurement; other magnets' are untested."}, "notes": ["The slab was started in the crystal's magnetic order, and no other was tried at the face.", "The surface stress is rough: in our test on one face of a metal, it went from 0.8 to 1.9 N/m with the mesh and the thickness.", "The moments are sizes, for each element's outermost atoms, however deep those lie. Each is within a sphere whose radius is about 0.4 of its atom's shortest bond, so a change in that bond at the face changes the value by that alone.", "The cut breaks 12.7 La–O (2.43 to 2.59 Å) bonds per nm², for the two new faces together.", "The slab is bare and stoichiometric. A learned potential (PET-OMat) chose its cut and starting positions, from which r²SCAN relaxed it. A reconstruction may have been missed, and no other thickness was tried.", "The values leave out spin–orbit coupling.", "The remaining notes are on the crystal's structure and ground state.", "r²SCAN can give a metal moments that are too large, or that the real one lacks, and can choose the wrong order."], "caution": "Some of these results are doubtful; see the notes after them.", "values": {"surface_energy_J_per_m2": 0.67, "work_function_eV": null, "tensile_surface_stress_averaged_over_directions_N_per_m": 0.8, "outer_atoms_move_out_from_slab_middle_A": {"O": -0.17}, "moment_within_spheres_of_topmost_atoms_μB": {"O": {"least": 0.01, "greatest": 0.64}}, "their_moment_within_spheres_in_the_crystal_μB": {"O": 0.13}}, "structure": {"cell": {"a": 6.768, "b": 6.866, "c": 6.971, "alpha": 98.91, "beta": 101.46, "gamma": 96.77}, "sites": [["La", "2i", 0.1483, 0.6084, 0.2817], ["La", "2i", 0.2963, 0.1352, 0.5986], ["La", "2i", 0.3901, 0.7045, 0.8585], ["Sn", "1a", 0, 0, 0], ["O", "2i", 0.0449, 0.7013, 0.9376], ["O", "2i", 0.0606, 0.9586, 0.2959], ["O", "2i", 0.154, 0.4407, 0.5753], ["O", "2i", 0.2965, 0.0647, 0.9554], ["O", "2i", 0.4119, 0.8224, 0.5612], ["O", "2i", 0.4566, 0.5986, 0.1808]], "relaxed_in": "r²SCAN", "starting_structure": "a calculated one from the Alexandria database", "slab": {"atoms": 152, "thickness_A": 13.1, "surface_cell": {"a": 10.52, "b": 17.99, "gamma": 92.8}}}, "ground_state": {"method": "r²SCAN", "program": "dft", "energy_above_hull_meV_per_atom": 102, "magnetic_order": "antiferromagnetic"}, "notes_on_the_results": {"notes": ["The crystal has next to no gap, but the slab has one of 0.65 eV, and its Fermi level is taken at the middle of that. So its levels are unreliable, and aren't given as values.", "By its gap, even the slab's middle seems to have lost the crystal's carriers. So the surface energy and stress may depend on the slab's thickness, and needn't be a thick crystal's.", "The remaining notes are on the crystal's structure and ground state.", "The crystal's relaxation began in space group R-3 with 19 atoms in the primitive cell, and didn't keep that symmetry.", "Against the structure on which the magnetic orders were first compared, the lowest one's relaxation strains the crystal by up to 3.3% and shifts atoms by up to 0.17 Å.", "The ground state's Fermi level lies about 0.2 eV below a gap of about 0.6 eV, with 2 holes between them for every 38 atoms. The crystal's carriers and moments are those of holes in its anions' p bands. A functional without exact exchange spreads such holes too far, and so can a hybrid on the same symmetric structure. A real crystal would probably trap them, on single anions or in bonds between two, and not be a magnetic metal."]}, "run_times": {"this_property": ["The learned potential PET-OMat, first guess at the structure, which DFT may not use (38 atoms): 8 s on 4 vCPUs (Intel Xeon).", "The learned potential PET-OMat, screening and relaxations of candidate slabs, 6 runs: from 11 s (at most 96 atoms) to 9.9 min (at most 175 atoms, 12 faces) on 16 vCPUs (AMD EPYC), summing to 20 min.", "r²SCAN relaxation in a fixed cell (152 atoms, 9 k-points, spin-polarised, cell with vacuum, 14 steps): 14 min on 16 vCPUs (AMD EPYC).", "r²SCAN relaxation in a fixed cell (152 atoms, 12 k-points, spin-polarised, cell with vacuum, 8 steps): 19 s on one H100 GPU.", "r²SCAN relaxation in a fixed cell (152 atoms, 12 k-points, spin-polarised, cell with vacuum, 15 steps): 30 min on 32 vCPUs (AMD EPYC).", "r²SCAN single point, 5 runs (spin-polarised): from 1.9 min (38 atoms, 320 k-points) to 12 min (152 atoms, 16 k-points, cell with vacuum) on 16 vCPUs (AMD EPYC), summing to 28 min.", "r²SCAN single point (152 atoms, 24 k-points, spin-polarised, cell with vacuum): 20 s on one H100 GPU.", "r²SCAN single point with band energies (152 atoms, 24 k-points, bands at 14 k-points, spin-polarised, cell with vacuum): 14 min on 16 vCPUs (AMD EPYC).", "Together these used 36 vCPU-hours and 39 s of an H100.", "These runs were for 3 cuts of its faces together."]}}